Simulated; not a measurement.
{"formula": "SrZrO3", "space_group": "I4/mcm", "property": "Bader charges", "method": {"name": "r²SCAN, with Bader's analysis of the density", "program": "our DFT code", "known_error": "In our tests on over 100 crystals, our DFT code's and VASP's mean charges of an element differed by 0.01 e in the median, and by about 0.3 e at most, in perchlorates, where our DFT code's match a calculation with all the electrons."}, "notes": ["A Bader charge is not an oxidation state: in a salt it's usually smaller, and in an alloy it also counts how the atoms share the space.", "Our own script averages the atoms' charges, and gives any maximum of the density on a bond between two like atoms of a non-metal or metalloid to those atoms.", "The remaining notes are on the crystal's structure and ground state.", "A real form can lie above another if it is made at high pressure or temperature. DFT can also misrank two forms, as r²SCAN puts rutile above anatase, and hcp Co above bcc.", "The gap in r²SCAN is typically 20 to 30% too narrow, by our tests."], "structure": {"cell": {"a": 5.771, "c": 8.358}, "sites": [["Sr", "4b", 0, 0.5, 0.25], ["Zr", "4c", 0, 0, 0], ["O", "4a", 0, 0, 0.25], ["O", "8h", 0.192, 0.692, 0]], "relaxed_in": "r²SCAN", "starting_structure": "a calculated one from the Materials Project"}, "values": {"mean_charges_e": {"Sr": 1.62, "Zr": 2.65, "O": -1.42}, "mean_basin_volumes_Å3": {"Sr": 16.7, "Zr": 9.8, "O": 14.3}}, "ground_state": {"method": "r²SCAN", "program": "our DFT code", "energy_above_hull_meV_per_atom": 10, "magnetic_order": "none"}, "notes_on_the_results": {"notes": ["The remaining notes are on the crystal's structure and ground state.", "The crystal lies 10 meV per atom above another structure of this formula, a measured one (COD 1528398) in space group Pnma."]}, "run_times": {"this_property": ["Our DFT code, r²SCAN single point with Bader charges (10 atoms, 7×7×7 k-mesh): 4 s on 4 vCPUs (AMD EPYC)."]}}